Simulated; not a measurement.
{"formula": "Sr2Ir4GaSi3", "space_group": "P-4m2", "property": "Mössbauer parameters", "of": {"nucleus": "193Ir"}, "method": {"name": "r²SCAN", "program": "dft", "known_error": "These runs use's own PAW data, which differ from the ground state's."}, "notes": ["Spin–orbit coupling is left out, which can move the gradients at and beside Ir. In our tests it moved some heavy elements' by next to nothing, and Bi's in Bi₂Se₃ by over half."], "structure": {"cell": {"a": 4.196, "c": 10.122}, "sites": [["Sr", "2g", 0, 0.5, 0.2504], ["Ir", "1a", 0, 0, 0], ["Ir", "1b", 0.5, 0.5, 0], ["Ir", "2g", 0, 0.5, 0.6319], ["Ga", "1c", 0.5, 0.5, 0.5], ["Si", "1d", 0, 0, 0.5], ["Si", "2g", 0, 0.5, 0.8783]], "relaxed_in": "r²SCAN", "starting_structure": "a calculated one from the Alexandria database"}, "values": {"sites": {"Ir1": {"isomer_shift_mm_per_s": 0.05, "quadrupole_splitting_mm_per_s": 2.36, "Vzz_1e21_V_per_m2": 15.3, "asymmetry": 0, "Vzz_axis": "along c"}, "Ir2": {"isomer_shift_mm_per_s": 0.02, "quadrupole_splitting_mm_per_s": 2.39, "Vzz_1e21_V_per_m2": 15.5, "asymmetry": 0, "Vzz_axis": "along c"}, "Ir3": {"isomer_shift_mm_per_s": 1.27, "quadrupole_splitting_mm_per_s": -2.8, "Vzz_1e21_V_per_m2": -17.0, "asymmetry": 0.67, "Vzz_axis": "along c (towards a neighbouring Si)"}}, "mean_isomer_shift_mm_per_s": 0.65}, "ground_state": {"method": "r²SCAN", "program": "dft", "energy_above_hull_meV_per_atom": null, "magnetic_order": "none"}, "notes_on_the_results": {"notes": ["The parameters are for atoms at rest. Velocities are for the γ ray of 73 keV. The splitting has the sign of eQVzz, for the ground level's tabulated quadrupole moment Q of +751 mb (Stone, IAEA, INDC(NDS)-0833, 2021). A site's number counts its element's sites in the structure's order.", "By Löwdin's projections in the DFT code, Ir1's d orbitals hold 8.11 electrons, and dxy + dx²−y² − (dxz + dyz)/2 − dz² is −0.27, with z along the axis of Vzz; Ir2's d orbitals hold 8.11 electrons, and dxy + dx²−y² − (dxz + dyz)/2 − dz² is −0.27, with z along the axis of Vzz; Ir3's d orbitals hold 8.19 electrons, and dxy + dx²−y² − (dxz + dyz)/2 − dz² is +0.07, with z along the axis of Vzz. These counts move charge from anions to cations, so they compare only between sites with like neighbours, and to about 0.03 electron. A positive imbalance makes Vzz more positive, but uneven p orbitals, which aren't counted, often outweigh it.", "The isomer shift is against Ir metal, from the density at the nucleus by a straight line that is fitted to the measured shifts of 7 sites. So few sites make the known error itself unsure, and five of them are complex ions, which we calculated in salts of our own choice.", "The remaining notes are on the crystal's structure and ground state.", "We don't give the energy above the hull, which is in doubt."]}, "run_times": {"this_property": ["r²SCAN single point with electric field gradients (10 atoms, 2,250 k-points): 1.7 min on 4 vCPUs (Intel Xeon).", "r²SCAN single point with electric field gradients on a coarser k-mesh as a check (10 atoms, 1,024 k-points): 68 s on 4 vCPUs (Intel Xeon).", "r²SCAN single point (10 atoms, 486 k-points): 35 s on 4 vCPUs (AMD EPYC).", "Together these used 14 vCPU-minutes."]}}